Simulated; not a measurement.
{"formula": "GaSb", "crystal": "GaSb", "space_group": "F-43m", "property": "how much a point defect lowers the lattice thermal conductivity", "of": {"defect": "Cu between the atoms", "charge": 1, "unpaired_electrons": 0, "masses_amu": {"Cu": 63.5}, "1e20_per_cm3_as_percent_of_the_atoms": 0.29}, "series": ["Defects between the atoms in GaSb, at a charge of +1, as scatterers of heat", "Cu between the atoms in GaSb, at each charge, as a scatterer of heat", "Cu between the atoms in different crystals, at a charge of +1, as a scatterer of heat"], "method": {"programs": "VASP 6.6.1 for the forces, phono3py 4.13 for three-phonon scattering and the Boltzmann equation, FourPhonon 1.3 for four-phonon scattering, and our own scripts for the sum over the three lowest branches, isotope scattering (by Tamura's formula), relaxations, force constants and T-matrix", "steps": ["The defect's spin and starting structure were taken from a separate search of ours in VASP, among several structures. By that search's energies in r²SCAN+rVV10, set against HSE06's band edges, this is its stable charge for Fermi levels from 0 to 0.63 eV above the valence-band top, in a gap of 0.88 eV.", "It was relaxed in r²SCAN in supercells of 64 and 216 sites, and from r²SCAN's structure in HSE06 and in PBEsol in 64, each at that method's own lattice constants, in a uniform background charge. Since one k-point can distort a defect in the small supercell, r²SCAN relaxed it there with 4 symmetric ones, and the force that one alone then leaves was taken out of the other two methods' relaxations. Its distances and stretching constants are given for the large supercell in r²SCAN, and for the small one in the other two.", "In each of those, force constants were calculated for the guest and its first neighbours, and for any far-moved or spin-bearing atoms and their neighbours, by moves of ±0.02 Å, with symmetry used for equivalent atoms. In r²SCAN's small supercell that was done for the nearest 15 atoms, out to about the second neighbours, and every method takes the outer ones' part from there. HSE06 and PBEsol take the change from the small supercell to the large one from r²SCAN. Further out, to about 12 Å, the change in the force constants comes from the defect's strain and the pure crystal's third-order constants.", "Each phonon's rate of scattering is the T-matrix's, which holds to all orders for one defect in an endless crystal (after Mingo and others, 2010). It's averaged over the defect's orientations, multiplied by the concentration, and added to the phonon's other rates. A rate that is given for a frequency is a weighted mean over the phonons within about 12% of it, each scaled to it as the fourth power (or within about 20% and as the square, for the pure crystal's). So near a sharp resonance it can be far from the rate at that very frequency. Mass and bonds interfere, so their separate parts don't add up to the whole. A resonance here is a frequency at which one scattering channel's phase shift rises through an odd multiple of π/2, where that channel scatters as strongly as it can. It may be sharp or very broad, and is counted only if the shift goes on by at least 0.1π before it falls back. The shifts are found with the crystal's spectrum smoothed over about 0.2% of its highest frequency, so a resonance that needs a sharper feature of that spectrum, such as a flat band's edge, isn't counted. In 200 tests on coarser grids of frequencies and wavevectors, 96% gave the same result within 3%. In the others the lowest resonance moved by up to 60%, or was found on only one grid.", "The pure crystal was relaxed in each method, at 0 K and with no thermal expansion. HSE06's was relaxed in r²SCAN with the hybrid's change in the forces and stress added, as found in a supercell of 64 atoms.", "Its harmonic force constants come from moving each atom by ±0.02 Å, in r²SCAN in a supercell of 216 atoms. HSE06's and PBEsol's are those, plus the method's own difference from r²SCAN in 64 atoms. Each supercell has one k-point, away from Γ, and a cutoff of 420 eV. The host's Ga has its d shell in the PAW core. The dipoles' long-range part has VASP's Born charges in PBEsol, and the electronic permittivity in r²SCAN from our DFT code. It's multiplied by 1.07 in HSE06 and 0.92 in PBEsol, as fitted to their distant force constants.", "Its third- and fourth-order constants were fitted to the forces in small, randomly shaken supercells, in r²SCAN and in PBEsol. HSE06 has no fit of its own. It takes r²SCAN's, with the third order multiplied by 1.07, the ratio of the two methods' cubic forces in one shaken supercell.", "The conductivity is the lattice's alone, with three-phonon, four-phonon and natural isotope scattering, and is a mean over directions unless one is named. Relaxation times were summed over a mesh of 29,791 wavevectors, except in the three lowest branches, which our own script summed over 6,000 distinct ones that crowd towards Γ. There the three- and four-phonon rates are interpolated, with the three-phonon ones near Γ calculated on meshes two and four times as fine. For longer waves than were calculated, both are taken to fall as the square of the frequency. What the full solution of the Boltzmann equation adds to the relaxation times' result was taken from a mesh of 9,261 wavevectors, and the tunnelling between branches was added."], "known_error": "This method missed our pass mark against measurements at 300 K. For 11 impurities that give few free carriers, r²SCAN's added thermal resistivity is typically off by a factor of 1.6, either way, where the mark was 1.5. The worst three are off by 2.5 to 3, and the conductivity itself typically by 22%. Of 21 pairs of their samples that differ clearly, 15 are in the right order. A twelfth impurity gave no result. No interstitial is in that check. It's much worse for dopants that give free carriers. For five in Si, 3C-SiC and GaN, the measured added resistivity is typically four times r²SCAN's, and can be far more, probably because the carriers' own scattering is left out. So these values aren't those of a crystal with that many free carriers. The change in the force constants is cut off beyond the nearest atoms, in every method alike. Against r²SCAN's own forces for a frozen sound wave, on ten dopants, that put the bonds' part of the scattering off by about 10% in the middle of the acoustic band, and by a typical factor of 1.5 (2.7 at worst) at the lowest frequencies tested, either way. Against published calculations of 12 defects, r²SCAN's added resistivity is within 40% for nine. For three shallow dopants it's about two to four times smaller than theirs, which we haven't explained."}, "results": {"r²SCAN": {"mean_conductivity_at_300_K_without_free_carriers_W_per_m_K": {"pure": 36.0, "1e17 per cm³": 35.9, "1e18 per cm³": 35.7, "1e19 per cm³": 33.5, "1e20 per cm³": 23.5, "1e21 per cm³": 10.4}, "defects_per_cm3_that_lower_it_by": {"a tenth": 1.6e+19, "half": 2.4e+20}, "with_1e20_defects_per_cm3": {"fall_at_300_K_percent": 35, "added_thermal_resistivity_at_300_K_m_K_per_kW": 15, "conductivity_at_300_K_with_part_of_the_scattering_W_per_m_K": {"the change of the bonds alone, as if the guest had no mass": 27.7}, "other_conductivities_W_per_m_K": {"at 200 K": {"pure": 58.8, "with_defects": 33.1}, "at 400 K": {"pure": 25.2, "with_defects": 18.2}, "at 600 K": {"pure": 15.2, "with_defects": 12.2}, "with boundaries that limit free paths to 20 nm, at 300 K": {"pure": 4.6, "with_defects": 3.77}, "with boundaries that limit free paths to 100 nm, at 300 K": {"pure": 11.0, "with_defects": 7.72}, "with boundaries that limit free paths to 1000 nm, at 300 K": {"pure": 23.4, "with_defects": 15.1}}, "below_which_half_of_the_heat_is_carried_by_relaxation_times_at_300_K": {"frequency_THz": {"pure": 1.2}, "free_path_nm": {"pure": 530}}, "mean_scattering_rates_of_phonons_at_300_K_per_ns": {"0.5 THz": {"by_the_defects": 0.032, "by_their_bonds_alone": 0.013, "in_the_pure_crystal": 1.8}, "1 THz": {"by_the_defects": 1.1, "by_their_bonds_alone": 0.45, "in_the_pure_crystal": 2.5}, "1.5 THz": {"by_the_defects": 30, "by_their_bonds_alone": 15, "in_the_pure_crystal": 15}, "2 THz": {"by_the_defects": 37, "by_their_bonds_alone": 25, "in_the_pure_crystal": 44}, "3 THz": {"by_the_defects": 70, "by_their_bonds_alone": 13, "in_the_pure_crystal": 50}}}, "lowest_resonance": {"frequency_THz": 1.5}, "the_guest's_neighbours": [{"to": "3 Ga", "distance_Å": 2.59, "stretching_constant_eV_per_Å2": 1.6}, {"to": "3 Sb", "distance_Å": 2.64, "stretching_constant_eV_per_Å2": 2.8}], "principal_stiffnesses_against_moving_that_atom_alone_eV_per_Å2": {"Cu": [0.9, 4.3, 4.3]}}, "PBEsol": {"mean_conductivity_at_300_K_without_free_carriers_W_per_m_K": {"pure": 29.6, "1e17 per cm³": 29.5, "1e18 per cm³": 29.3, "1e19 per cm³": 27.2, "1e20 per cm³": 18.9, "1e21 per cm³": 9.07}, "defects_per_cm3_that_lower_it_by": {"a tenth": 1.3e+19, "half": 2.4e+20}, "with_1e20_defects_per_cm3": {"fall_at_300_K_percent": 36, "added_thermal_resistivity_at_300_K_m_K_per_kW": 19, "conductivity_at_300_K_with_part_of_the_scattering_W_per_m_K": {"the change of the bonds alone, as if the guest had no mass": 21.6}, "other_conductivities_W_per_m_K": {"at 200 K": {"pure": 49.8, "with_defects": 27.0}, "at 400 K": {"pure": 20.4, "with_defects": 14.4}, "at 600 K": {"pure": 11.8, "with_defects": 9.45}, "with boundaries that limit free paths to 20 nm, at 300 K": {"pure": 4.13, "with_defects": 3.34}, "with boundaries that limit free paths to 100 nm, at 300 K": {"pure": 9.46, "with_defects": 6.53}, "with boundaries that limit free paths to 1000 nm, at 300 K": {"pure": 19.6, "with_defects": 12.2}}, "below_which_half_of_the_heat_is_carried_by_relaxation_times_at_300_K": {"frequency_THz": {"pure": 1.2}, "free_path_nm": {"pure": 420}}, "mean_scattering_rates_of_phonons_at_300_K_per_ns": {"0.5 THz": {"by_the_defects": 0.041, "by_their_bonds_alone": 0.018, "in_the_pure_crystal": 1.9}, "1 THz": {"by_the_defects": 2.1, "by_their_bonds_alone": 1.0, "in_the_pure_crystal": 3.7}, "1.5 THz": {"by_the_defects": 34, "by_their_bonds_alone": 27, "in_the_pure_crystal": 24}, "2 THz": {"by_the_defects": 43, "by_their_bonds_alone": 30, "in_the_pure_crystal": 53}, "3 THz": {"by_the_defects": 83, "by_their_bonds_alone": 22, "in_the_pure_crystal": 98}}}, "lowest_resonance": {"frequency_THz": 1.3}, "the_guest's_neighbours": [{"to": "3 Ga", "distance_Å": 2.58, "stretching_constant_eV_per_Å2": 1.7}, {"to": "3 Sb", "distance_Å": 2.64, "stretching_constant_eV_per_Å2": 2.8}], "principal_stiffnesses_against_moving_that_atom_alone_eV_per_Å2": {"Cu": [0.8, 4.4, 4.4]}}}, "structure": {"host": {"cell_in_Å": {"r²SCAN": {"a": 6.136}, "PBEsol": {"a": 6.127}}, "sites_in_r²SCAN": [["Ga", "4a", 0.0, 0.0, 0.0], ["Sb", "4c", 0.25, 0.25, 0.25]], "starting_structure": "a calculated one from the Materials Project"}, "the_guest's_place_in_r²SCAN_as_fractions_of_the_cell": [0.632, 0.868, 0.867], "nearby_atoms_in_r²SCAN_in_Å_from_the_guest_with_x_along_a_and_y_in_the_plane_of_a_and_b": [["Cu", 0.0, 0.0, 0.0], ["Ga", -0.82, 0.82, -2.31], ["Ga", -0.83, -2.31, 0.83], ["Ga", 2.31, 0.82, 0.82], ["Sb", 0.73, -0.74, 2.43], ["Sb", -2.43, -0.74, -0.73], ["Sb", 0.74, 2.43, -0.73], ["Ga", 2.26, -2.26, -2.26], ["Sb", 0.73, -3.8, -0.72], ["Sb", 3.81, -0.73, -0.73], ["Sb", 0.73, -0.73, -3.8], ["Sb", -2.35, 2.35, 2.35], ["Ga", -3.91, 0.83, 0.84], ["Ga", -0.83, 3.91, 0.84], ["Ga", -0.83, 0.83, 3.91]]}, "notes": {"on all the methods": ["These values are for this defect alone, spread at random, with no clusters or precipitates. The higher concentrations may be far more than the crystal can dissolve.", "A charged defect comes with free carriers or with other defects that balance its charge, and their own scattering is left out, as is any heat that carriers conduct. For a shallow dopant, the free carriers can scatter more than the dopant does.", "The charge's pull on the ions is included only within the supercell. In 16 tests in r²SCAN, carrying it on to 11 Å by Coulomb's law typically raised the added resistivity by about 10% (from −4 to +21%), so it's probably a little low here, unless other charges screen that pull. The rates at the lowest frequencies typically rose by half, and at most nearly threefold, while some others fell. In 56 more tests it moved the lowest resonance by over 10% in about a tenth, and at most by a factor of two.", "Spin–orbit coupling is left out.", "In r²SCAN, the added resistivity at 1e20 per cm³ changes by 1.2% without the finest mesh of wavevectors, by relaxation times, and by 1.1% if the second neighbours' own force constants come from the strain alone.", "The pure crystal's band gap closes, or nearly so, at Γ in PBEsol. The supercells' k-points avoid Γ, and have a gap.", "The pure crystal's own force constants and scattering rates were calculated once beforehand, in 258 core-hours, which the runs below leave out.", "VASP prints its BRMIX warning once in a charged cell's first, rough run, since that starts from neutral atoms' density. That one is harmless."], "on HSE06": ["The guest is held so loosely that it would move by 0.24 Å (root mean square) along its softest direction at 300 K, against 0.10 Å in the pure crystal. Harmonic force constants describe that poorly, so these values are rough."]}, "run_times": ["r²SCAN relaxation in VASP, 4 runs (65 to 217 atoms): 101 to 3,321 s each on 32 vCPUs (AMD EPYC).", "r²SCAN relaxation in VASP (65 atoms): 322 s on 16 vCPUs (AMD EPYC).", "r²SCAN force constants in VASP (65 atoms): 2,181 s on 16 vCPUs (Intel Xeon).", "the change in the force constants, and the supercell's stability, 4 runs: 2 s each on 4 vCPUs (AMD EPYC, Intel Xeon).", "r²SCAN force constants in VASP, 3 runs (217 atoms): 1,757 to 2,253 s each on 32 vCPUs (AMD EPYC, Intel Xeon).", "the T-matrix, and the Boltzmann equation in phono3py, 3 runs: 243 to 295 s each on 16 vCPUs (AMD EPYC, Intel Xeon).", "the scattering's phase shifts, for any resonances, 3 runs: 55 to 98 s each on 16 vCPUs (AMD EPYC, Intel Xeon).", "HSE06 relaxation in VASP (65 atoms): 724 s on 16 vCPUs (AMD EPYC).", "HSE06 force constants in VASP (65 atoms): 2,859 s on 16 vCPUs (AMD EPYC).", "PBEsol relaxation in VASP (65 atoms): 129 s on 16 vCPUs (AMD EPYC).", "PBEsol force constants in VASP (65 atoms): 353 s on 16 vCPUs (Intel Xeon)."]}